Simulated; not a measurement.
{"formula": "RbSnVBr6", "space_group": "P312", "property": "band gap", "method": {"name": "HSE06, without phonons or spin–orbit coupling, but for the values that name the coupling", "program": "dft", "known_error": "In our tests on 44 magnetic insulators of 3d metals, HSE06 missed the measured gap, mostly an edge of absorption, by 0.7 eV on average, and was usually too wide."}, "notes": ["Whether the gap is direct is judged in the zone of the magnetic cell, which is twice as large as the crystal's primitive cell and folds its bands.", "HSE06 can hold up moments and open a false gap in a compound that is really a metal, as many with one d electron or a mixed valence are.", "That is with the moments along c, and is only an estimate, since a magnet's band edges may be other states in the two methods.", "The remaining notes are on the crystal's structure and ground state.", "r²SCAN+U+rVV10 can choose the wrong magnetic order, or give one to a crystal that really has none."], "caution": "The crystal's structure or ground state is in some doubt; see the notes after the results.", "structure": {"cell": {"a": 7.026, "c": 7.392}, "sites": [["Rb", "1a", 0, 0, 0], ["Sn", "1d", "1/3", "2/3", 0.5], ["V", "1f", "2/3", "1/3", 0.5], ["Br", "6l", 0.376, 0.0221, 0.7065]], "relaxed_in": "r²SCAN+U+rVV10 (U = 1 eV on V)", "starting_structure": "a calculated one from the Alexandria database"}, "values": {"band_gap_eV": 1.05, "gap_type": "indirect, but nearly direct", "least_direct_gap_eV": 1.07, "band_gap_with_spin_orbit_eV": 1.01, "sizes_of_the_largest_moments_within_atomic_spheres_μB": {"V": 2.44, "Sn": 0.19}}, "ground_state": {"method": "r²SCAN+U+rVV10", "program": "dft", "energy_above_hull_meV_per_atom": 73, "band_gap_eV": 0.64, "band_gap_with_spin_orbit_eV": 0.6, "magnetic_order": "antiferromagnetic", "kind_of_order_is_decided_in_this_method": false}, "notes_on_the_results": {"notes": ["The gap with spin–orbit coupling is HSE06's, less the 0.04 eV that the coupling takes from the gap in r²SCAN+U+rVV10 on this structure.", "The remaining notes are on the crystal's structure and ground state.", "The magnetic order is undecided, since the lowest states are too close to rank with confidence.", "The gap depends on the order: in r²SCAN+U+rVV10 and on the same k-points, another state, with a net moment of 2.0 μB per formula unit, has a gap that is 0.11 eV narrower."]}, "run_times": {"this_property": ["HSE06 single point with band energies (18 atoms, 12 k-points, bands at 5 k-points, spin-polarised): 2.8 min on 16 vCPUs (Intel Xeon).", "HSE06 single point with band energies (18 atoms, 12 k-points, bands at 5 k-points, spin-polarised): 95 s on 32 vCPUs (Intel Xeon).", "PBEsol+U single point, 2 runs (18 atoms, 4 k-points, spin-polarised): 11 to 14 s each on 4 vCPUs (Intel Xeon).", "PBEsol+U search for the lowest filling of the orbitals (18 atoms, 4 k-points, spin-polarised, light settings): 8 s on 4 vCPUs (Intel Xeon).", "Together these used 97 vCPU-minutes."]}}